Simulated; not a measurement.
{"film": "Ir", "face": "Ir(111)", "precursor": "Ir(Me-amd)(CO)2", "co_reactants": ["HI", "H2"], "abbreviations": {"HMe-amd": "N,N'-dimethylacetamidine, C4H10N2", "Me-amd": "N,N'-dimethylacetamidinate, C4H9N2"}, "about": "A calculated cycle of thermal atomic layer deposition (ALD), in growth on one face of the film itself, so it says nothing of nucleation on another material. Its values are calculated, and use a measurement only where they say so. The precursor and the process may never have been tried, and volatility wasn't calculated. * marks an adsorbed species, (g) a gas and (s) a solid. Formulas show which atoms are joined, and no multiple bonds.", "caveat": "In rev-vdW-DF2's tests of this slab with Cl, CO and an adatom, a finer k-mesh than the energies' moved an energy of adsorption by up to 0.02 eV (1.0%), a wider cell (where the site was the same) by 0.05 eV (2.3%), and more held layers by 0.06 eV (2.9%), where the percentages are of those energies' mean size.", "series": ["Thermal ALD on Ir(111) with HI and then H2, in which the metal's precursor changes", "Thermal ALD on Ir(111) from Ir(Me-amd)(CO)2, in which the co-reactant changes", "Thermal ALD from Ir(Me-amd)(CO)2 and HI and then H2, in which the film or its face changes"], "conditions": "Ir(Me-amd)(CO)2 at 10 Pa for 2 s, then HI at 100 Pa for 10 s, then H2 at 100 Pa for 10 s, each followed by 5 s in vacuum.", "method": {"slab": "The slab was cut from the crystal at rev-vdW-DF2's lattice (a = 3.859 Å), and is 11.1 Å thick, with its lowest 67% of atoms held.", "dft": "Plane-wave PAW DFT in our DFT code. Each adsorbed fragment and each step was calculated alone on a slab about 11 to 14 Å wide. Learned potentials proposed poses and paths, and rev-vdW-DF2 gave the structures and the adsorbates' harmonic vibrations. r²SCAN+rVV10, optB88-vdW and RPBE are single points on those. optB88-vdW is close kin to rev-vdW-DF2, so their agreement shows little. RPBE has no dispersion, and can leave a molecule unbound on those structures, which acts as a false barrier to its landing, so its kinetics means little for bulky precursors.", "network": "The steps were listed by rule: the loss of each ligand, the scissions of small fragments, chosen transfers of H and of ligands, and the ways to volatile products. A step outside that list may be faster. A metal complex or silane that any of our cycles doses is taken only in the pose in which it lands, even where a step makes it on the face. Some have a form that is lower by 0.2 to about 2 eV, so such a step can be far too slow. A larger ligand breaks down only by the one or two routes that a rough search with the learned potential PET-MAD found easiest, and takes H in one order. That choice matters: for one Ru precursor, adding other cycles' carbon fragments cut the growth 7 to 600 times, and the precursor's own deposition thousands of times.", "rates": "Harmonic transition-state theory, on the adsorbates' own modes less a saddle's lowest, with those under 50 cm⁻¹ raised to that, and ideal gases with their full entropy. There's no tunnelling, and equivalent paths count once. Diffusion and a molecule's landing in its adsorbed state are assumed to have no barrier. An atom joins or leaves a solid, with no barrier, as a bare adatom. On a flat face a lone one usually lies well above the solid, so the last ligand may leave more easily at a real step or island. A metal atom can also do so with one of the face's O, as at a kink, and in a further run with one halogen. Either can give etching, which may or may not be real. Where DFT's layers of a compound film's own elements, or of Al or Zn, gather into islands, atoms also pass straight between those and the solids, which can speed etching as well as growth, though a step's values are a lone adatom's. Other atoms first have to leave theirs.", "simulation": "Our own mean-field rate equations, with 15 sites a nm² and nothing fitted to measurements, ran from the clean face for up to 100 cycles. Residues can go on building up for thousands, so even a growth that isn't marked as still changing may later fall, or stop. By-products never return, one with a metal, Si or B but no C or H leaves no faster than its vapour pressure in that functional allows (where it isn't also a reactant, and the calculated solids and 100 Pa of O2 can make it up; RPBE's is often many powers of ten above the others', and can give false etching), and the face keeps its structure. In a cycle, residues stay on top and block the face, and a solid that their chemical potentials favour is only noted. The precursor was also run by itself, on the steps that all its cycles on this face share, and once more with its metal's carbides, nitrides, oxides and phosphides free to grow and one atomic layer of the film within reach. Any carbon of its own can also become graphite, with no barrier, in a third such run, and in no other. In those three its own O, and its N except on a nitride, are crowded as its other fragments are. No other solid has a surface of its own, so the model can miss the growth of an oxide that ends a real window. The cycles ended sooner only where they repeated exactly, or were very slow to integrate. Any others are marked as still changing if their deposit varied by over 5% plus 0.005 atoms a nm² in the last 30, unless they swing. A swing's mean can depend on the time steps. Bare foreign adatoms that are under 1e-20 a site name no solid, unless the face also holds islands of them, or bare carbon chains.", "crowding": "A fragment's binding weakens as in DFT's layers of it, or of one with the same two or more atoms other than H, and steeply beyond the densest, which a small cell can make too sharp for a large ligand. Any other, and NH3, is raised by the layer's spreading pressure times its van der Waals footprint, and if it's volatile by at most its binding. Any attraction in DFT's layers is left out, unless single atoms gather into islands. A gas with a calculated vapour pressure counts as volatile above 1e-4 Pa, a sharp switch that can itself start or stop the growth. Only this cycle's own layers lend their curves, so another cycle on this face may crowd the same fragment differently. A molecule that may lie on top of the layer takes almost no room, so one that evaporates slowly can pile up past a layer. A metal complex's saddle is raised as its reactants are, and any other by the mean of its two sides. There are no hydrogen bonds between unlike species, so NH3 and H2O are hindered too much. In 5678 of our rev-vdW-DF2 calculations of a fragment or a saddle in a layer of another, made after this rule was chosen, the mean rise was 0.52 eV, and 0.80 eV by this rule, whose mean error was 0.50 eV (77% of the rises' mean size). 40% of those layers were of O, CO, Cl or F, and 75% on pure metals. A full layer can jam, since a step's products need their whole size in it, which can give a false lack of growth. Growth can be very sensitive to those sizes: making one residue 7% smaller cut one cycle's a hundredfold, and giving fragments that differ only in H their own sizes, in place of one, moved some onsets by over 200 K, in several functionals alike. The model also assumes that H crowds only H, that bare metal atoms crowd only each other, that a co-reactant's own O, N, halogen, Si, B, Al or Zn species crowd only each other (but for O beside a halide or oxide precursor), and that all the rest crowd each other. In DFT's layers those groups do crowd each other. The assumption stands in for a real layer's defects and for reactions on top of it, so the groups' amounts can add up to more than a real face holds. One further run has a single group. Where a layer was calculated in two cells, and its lone fragment binds more strongly in the wider one than in the narrower, that gain is left out, as is any smaller repulsion."}, "checks_against_measurements": ["This model missed our pass mark against published processes (70% of each outcome right, and temperatures within 50 K, better than guessing their median and 75% in order). So did an earlier version, whose cases guided its changes. It ran at its own doses, on flat faces, and is fitted to no case, but wasn't built blind to any. Growth counted, self-limited or not, at any temperature that the paper tried, unless one foreign solid stayed favoured. The figures are rev-vdW-DF2's. Its new cases are too few for a pass. Of 6 processes that grew the metal, it grew it in 3, but all of those are just old cases with one more dose. In 6 that grew an oxide or a nitride, it grew no metal, but nothing else either. For 7 precursors, its temperatures of decomposition were a mean 219 K from the published ones (42% of the absolute temperature; +162 K with its sign), or 120 K (23%; +40 K) if their carbon can become graphite, against 85 K for guessing their median. Many of the published ones are only upper bounds, and one is disputed. On the old cases, which are no test of the changes, it grew the metal in 19 of the 24 that did (RPBE in 4, and rev-vdW-DF2 in 2 if every adsorbate crowds every other), and wrongly in 3 of the 11 that didn't. It was off by 78 K (16%; +58 K) in 18 lowest reported temperatures of growth, against 47 K for guessing, and by 267 K (50%; +255 K) in 8 of decomposition, or 126 K (24%; +37 K) with graphite, against 86 K. Temperatures outside 50 to 650 °C count as those ends, and without graphite 9 of the 15 precursors didn't decompose below 650 °C. Most of the processes that grew the metal burn the ligands of Ru, Rh or Ir, and none confirms the model's growth from a chloride, or of a silicide or an aluminide.", "Against the tabulated enthalpies of 26 whole reactions of 12 precursors (halides, carbonyls and RuO₄), for each molecule of precursor, the mean absolute error was 1.57 eV (47% of the mean size) in rev-vdW-DF2, 1.59 (47%) in r²SCAN+rVV10, 1.94 (57%) in optB88-vdW and 1.76 (52%) in RPBE. Every one was too far uphill in every method, so the methods' spread doesn't show this error. VASP repeated three of them in all but RPBE, and was a further 0.05 to 0.36 eV uphill (2% to 13% of the error). In rev-vdW-DF2, 93 differences between them of over 0.3 eV (5.1 on average) were 15% off, and 95% had the right sign. So rev-vdW-DF2 missed our pass mark (0.5 eV and 15%). For 3 that burn two precursors' ligands, the mean absolute error was 5.53 eV (8.9% of the mean size) in rev-vdW-DF2, 4.46 (7.1%) in r²SCAN+rVV10, 5.67 (9.1%) in optB88-vdW and 4.88 (7.8%) in RPBE. So rev-vdW-DF2 missed our pass mark (the same).", "Against 15 barriers of small molecules on Ru, Rh, Ir and NiAl, derived from measurements (three are those of functionals that match molecular beams, one of them RPBE), the mean absolute error was 0.41 eV (46% of the mean size) in rev-vdW-DF2, 0.50 (55%) in r²SCAN+rVV10, 0.35 (39%) in optB88-vdW and 0.16 (18%) in RPBE. On average rev-vdW-DF2 put the 7 from the gas 0.56 eV (77%) too low, the 5 splittings on the surface 0.29 eV (31%) too low and the 3 recombinations 0.28 eV (22%) too high. In rev-vdW-DF2, 29 differences between them of over 0.2 eV (0.87 on average) were 58% off, and 86% had the right sign. So rev-vdW-DF2 missed our pass mark (0.2 eV and 25%, with differences under 50% off and 85% right in sign). RPBE met it. Trends between faces are barely tested. No measured case had a halogen, a precursor or a large ligand, or was on Mo or a silicide.", "Against 9 binding energies of H, O and small molecules on Ru, Rh and Ir, derived from measurements, the mean absolute error was 0.33 eV (29% of the mean size) in rev-vdW-DF2, 0.49 (43%) in r²SCAN+rVV10, 0.33 (29%) in optB88-vdW and 0.29 (25%) in RPBE. In rev-vdW-DF2, all of them were too strong. RPBE's error is mostly that of NH₃ and two alkanes, which it binds too weakly or not at all. In rev-vdW-DF2, 7 differences between them of over 0.2 eV (0.61 on average) were 25% off, and 100% had the right sign. So rev-vdW-DF2 missed our pass mark (0.2 eV and 25%, with differences under 50% off and 85% right in sign). Trends between faces are barely tested. No measured case had a halogen, a precursor or a large ligand, or was on Mo or a compound."], "this_network": {"fragments": 89, "steps": {"with a saddle": 134, "with no saddle on their lowest proposed path": 1, "with an estimated top": 1, "dropped, since a fragment of theirs falls apart by itself": 3}, "layers": 18}, "how_steps_are_given": "Each functional's list is the reaction energy and the barrier (electronic, in eV), and log10 of the rate constant per second at 200, 300 and 400 °C. All are for the bare face, and count from reactants that lie apart, so crowding changes them. A rate is the constant times each reactant's coverage, and a landing's is for one site at its dose's pressure. The bonds and the prefactor are rev-vdW-DF2's, and the prefactor goes with the electronic barrier at 300 °C. The lists of fastest steps rank only scissions, chosen transfers and desorption, and not additions or most other reverse steps, which may be faster.", "cycle": {"simulation": "rev-vdW-DF2's at 250 °C", "outcome": "self-limited growth, with solid C favoured", "its last cycle's balance for each Ir atom, to two figures, without traces but with side reactions, which an endless supply of gas can make huge": "Ir(Me-amd)(CO)2(g) + 32000 HI(g) → Ir(s) + 0.36 CH3NC(CH3)NCH2(g) + 0.64 CH3CN(g) + 0.11 C2H4(g) + 0.64 HCN(g) + 2 CO(g) + 16000 H2(g) + 16000 I2(g) + 0.42 CH4(g)", "doubt": "For its gases to leave at 250 °C, the model's crowding has to weaken their binding: I2's by at least 2.2 eV and CH3NC(CH3)NCH2's by at least 1.1 eV. On a real face they may stay, or react in another way.", "route": "One closed route along that cycle's net flows, for one unit of Ir. Others run beside it, so its net reaction needn't be the balance. On balance this route takes up no HI and H2.", "net": {"reaction": "Ir(Me-amd)(CO)2(g) → Ir(s) + CH3NC(CH3)NCH2(g) + 2 CO(g) + 1/2 H2(g)", "electronic energy, and free energy at 200, 300 and 400 °C with each gas at 1 bar, in eV": {"rev-vdW-DF2": [2.55, 0.64, 0.3, -0.04], "r²SCAN+rVV10": [2.72, 0.8, 0.46, 0.12], "optB88-vdW": [2.55, 0.63, 0.29, -0.05], "RPBE": [2.53, 0.61, 0.27, -0.07]}, "agreement": "The functionals agree on the sign at 300 °C, where they differ by up to 0.19 eV, or 58% of its mean size.", "by_other_methods": {"about": "Enthalpy at 298 K, partly from measurement. The gases and the solid's free atoms are in each method, in Gaussians, with rev-vdW-DF2's vibrations. The atoms condense by their elements' measured enthalpies of sublimation (CRC Handbook, 2000), and a compound forms from its elements in rev-vdW-DF2. It has no spin–orbit coupling, whose lowering of a heavy atom would put deposition further downhill. No rate or simulation uses it. Against the tabulated enthalpies of 12 reductions of gaseous halides and oxides by H₂, the mean absolute error was 0.46 eV (20% of the mean size) in ωB97M-V, 0.55 (23%) in ωB97M(2) and 0.35 (15%) in CCSD(T). So ωB97M-V missed our pass mark (0.5 eV and 15%). On the 26 reactions by which the slabs' methods were checked, the mean absolute error was 0.72 eV (21% of the mean size) in ωB97M-V, 0.85 (25%) in ωB97M(2) and 0.32 (9.4%) in CCSD(T). On the 3 that burn ligands, the mean absolute error was 1.68 eV (2.7% of the mean size) in ωB97M-V, 1.68 (2.7%) in ωB97M(2) and 0.32 (2.1%) in CCSD(T) (on the 1 that gave a value). No scored case had Rh or Ir.", "enthalpy_at_25_°C_eV": {"CCSD(T)": 2.01, "ωB97M-V": 1.7, "ωB97M(2)": 2.52}}}, "doses": [{"dose": "Ir(Me-amd)(CO)2", "sum": "Ir(Me-amd)(CO)2(g) → Ir(s) + CH3NC(CH3)NCH2(g) + 2 CO(g) + 1/2 H2(g)", "steps": [{"step": "Ir(Me-amd)(CO)2(g) → Ir(Me-amd)(CO)2*", "rev-vdW-DF2": [-3.39, 0.0, 3.6, 3.6, 3.6], "r²SCAN+rVV10": [-3.96, 0.0, 3.6, 3.6, 3.6], "optB88-vdW": [-3.36, 0.0, 3.6, 3.6, 3.6], "RPBE": [-1.46, 0.0, 3.6, 3.6, 3.6]}, {"step": "Ir(Me-amd)(CO)2* → Ir(CH3NC(CH3)NCH2)(CO)2* + H*", "rev-vdW-DF2": [-0.35, 0.47, 6.1, 6.7, 7.1], "r²SCAN+rVV10": [-0.49, 0.4, 6.9, 7.3, 7.6], "optB88-vdW": [-0.21, 0.52, 5.6, 6.3, 6.8], "RPBE": [0.4, 1.27, -2.5, -0.4, 1.1], "bonds_at_the_saddle": "C–H 1.64 Å", "log10_prefactor": 10.8}, {"step": "Ir(CH3NC(CH3)NCH2)(CO)2* → Ir(CO)2* + CH3NC(CH3)NCH2*", "rev-vdW-DF2": [-0.12, 0.28, 9.3, 9.9, 10.2], "r²SCAN+rVV10": [-0.11, 0.29, 9.2, 9.7, 10.1], "optB88-vdW": [-0.2, 0.27, 9.4, 10.0, 10.3], "RPBE": [-0.58, 0.25, 9.6, 10.1, 10.5], "bonds_at_the_saddle": "Ir–C 2.21 Å", "log10_prefactor": 12.3}, {"step": "CH3NC(CH3)NCH2* → CH3NC(CH3)NCH2(g)", "rev-vdW-DF2": [3.32, 3.32, -14.9, -9.0, -4.8], "r²SCAN+rVV10": [3.77, 3.77, -19.8, -13.0, -8.2], "optB88-vdW": [3.23, 3.23, -13.9, -8.1, -4.1], "RPBE": [1.62, 1.62, 3.2, 6.0, 8.0], "log10_prefactor": 20.2}, {"step": "Ir(CO)2* → Ir(CO)* + CO*", "rev-vdW-DF2": [-0.04, 0.29, 9.3, 9.8, 10.2], "r²SCAN+rVV10": [-0.11, 0.22, 10.0, 10.4, 10.7], "optB88-vdW": [-0.03, 0.3, 9.2, 9.7, 10.1], "RPBE": [0.04, 0.43, 7.8, 8.6, 9.2], "bonds_at_the_saddle": "Ir–C 2.98 Å", "log10_prefactor": 12.4}, {"step": "Ir(CO)* → Ir* + CO*", "rev-vdW-DF2": [0.11, 0.48, 7.4, 8.2, 8.8], "r²SCAN+rVV10": [0.08, 0.45, 7.6, 8.4, 9.0], "optB88-vdW": [0.12, 0.52, 6.9, 7.9, 8.5], "RPBE": [0.26, 0.73, 4.7, 6.0, 7.0], "bonds_at_the_saddle": "Ir–C 2.27 Å", "log10_prefactor": 12.4}, {"step": "CO* → CO(g)", "times": "2", "rev-vdW-DF2": [2.18, 2.18, -6.5, -2.7, 0.0], "r²SCAN+rVV10": [2.43, 2.43, -9.2, -4.8, -1.8], "optB88-vdW": [2.13, 2.13, -6.0, -2.3, 0.4], "RPBE": [1.8, 1.8, -2.5, 0.7, 2.9], "log10_prefactor": 16.5}, {"step": "2 H* → H2*", "times": "1/2", "rev-vdW-DF2": [0.96, 1.01, 4.0, 6.0, 7.3], "r²SCAN+rVV10": [1.18, 1.19, 2.2, 4.4, 6.0], "optB88-vdW": [0.88, 0.95, 4.7, 6.5, 7.8], "RPBE": [0.77, 0.93, 4.9, 6.7, 7.9], "bonds_at_the_saddle": "H–H 0.76 Å", "log10_prefactor": 14.9}, {"step": "H2* → H2(g)", "times": "1/2", "rev-vdW-DF2": [0.05, 0.05, 11.1, 11.0, 11.0], "r²SCAN+rVV10": [0.06, 0.06, 11.0, 10.9, 10.9], "optB88-vdW": [0.06, 0.06, 11.0, 10.9, 10.9], "RPBE": [-0.02, 0.0, 11.8, 11.6, 11.5], "log10_prefactor": 11.4}, {"step": "Ir* → Ir(s)", "reaction_energy_eV": {"rev-vdW-DF2": -1.83, "r²SCAN+rVV10": -1.93, "optB88-vdW": -1.73, "RPBE": -1.72}}]}]}, "competing_reactions": {"fastest_steps_of_each_reactant_and_ligand": {"Ir(Me-amd)(CO)2*": [{"step": "Ir(Me-amd)(CO)2* → Ir(Me-amd)(CO)* + CO*", "rev-vdW-DF2": [-0.36, 0.07, 8.9, 9.0, 9.0], "r²SCAN+rVV10": [-0.52, 0.0, 10.0, 9.9, 9.8], "optB88-vdW": [-0.37, 0.14, 8.1, 8.3, 8.4], "RPBE": [0.11, 0.82, 0.9, 2.3, 3.4], "bonds_at_the_saddle": "Ir–C 2.39 Å", "log10_prefactor": 9.5}, {"step": "Ir(Me-amd)(CO)2* → Ir(CO)2* + Me-amd*", "note": "Its top is the highest of several saddles.", "rev-vdW-DF2": [-0.12, 0.31, 7.0, 7.6, 8.0], "r²SCAN+rVV10": [-0.17, 0.24, 7.7, 8.2, 8.5], "optB88-vdW": [-0.16, 0.33, 6.8, 7.4, 7.9], "RPBE": [-0.07, 0.81, 1.7, 3.2, 4.3], "bonds_at_the_saddle": "Ir–N 2.21 Å", "log10_prefactor": 10.3}, {"step": "Ir(Me-amd)(CO)2* → Ir(CH3NC(CH3)NCH2)(CO)2* + H*", "values": "as above"}, {"step": "Ir(Me-amd)(CO)2* → Ir(Me-amd)(CO)2(g)", "rev-vdW-DF2": [3.39, 3.39, -16.7, -10.5, -6.2], "r²SCAN+rVV10": [3.96, 3.96, -22.7, -15.5, -10.4], "optB88-vdW": [3.36, 3.36, -16.3, -10.2, -6.0], "RPBE": [1.46, 1.46, 3.9, 6.5, 8.3], "log10_prefactor": 19.3}], "HI*": [{"step": "HI* → H* + I*, with no saddle by assumption", "note": "Many starts of HI* fell apart as they relaxed on the learned potential PET-MAD, so the simulation lets it split and rejoin with no saddle, beside any path that has one. DFT didn't test that.", "reaction_energy_eV": {"rev-vdW-DF2": -1.79, "r²SCAN+rVV10": -2.01, "optB88-vdW": -1.71, "RPBE": -1.63}}, {"step": "Me-amd* + HI* → HMe-amd* + I*", "rev-vdW-DF2": [-1.65, 0.23, 9.4, 9.8, 10.0], "r²SCAN+rVV10": [-1.85, 0.23, 9.3, 9.7, 10.0], "optB88-vdW": [-1.51, 0.23, 9.4, 9.8, 10.0], "RPBE": [-1.18, 0.48, 6.7, 7.6, 8.2], "bonds_at_the_saddle": "I–H 1.68 Å, N–H 2.06 Å", "log10_prefactor": 11.8}, {"step": "HI* → HI(g)", "rev-vdW-DF2": [0.71, 0.71, 7.5, 8.7, 9.5], "r²SCAN+rVV10": [0.86, 0.86, 5.9, 7.3, 8.3], "optB88-vdW": [0.7, 0.7, 7.6, 8.8, 9.5], "RPBE": [0.08, 0.08, 13.0, 13.1, 13.1], "log10_prefactor": 14.9}], "H2*": [{"step": "H2* → H2(g)", "values": "as above"}, {"step": "H2* → 2 H*", "rev-vdW-DF2": [-0.96, 0.06, 10.7, 10.8, 10.9], "r²SCAN+rVV10": [-1.18, 0.0, 11.3, 11.3, 11.3], "optB88-vdW": [-0.88, 0.07, 10.6, 10.7, 10.8], "RPBE": [-0.77, 0.16, 9.6, 9.9, 10.1], "bonds_at_the_saddle": "H–H 0.76 Å", "log10_prefactor": 11.3}], "Me-amd*": [{"step": "Me-amd* + HI* → HMe-amd* + I*", "values": "as above"}, {"step": "Me-amd* → CH3NC(CH3)NCH2* + H*", "rev-vdW-DF2": [-0.35, 0.68, 7.0, 8.0, 8.8], "r²SCAN+rVV10": [-0.44, 0.63, 7.5, 8.5, 9.2], "optB88-vdW": [-0.25, 0.82, 5.5, 6.8, 7.7], "RPBE": [-0.11, 0.92, 4.4, 5.9, 7.0], "bonds_at_the_saddle": "C–H 1.41 Å", "log10_prefactor": 14.0}], "CO*": [{"step": "CO* → CO(g)", "values": "as above"}, {"step": "CO* → C* + O*", "rev-vdW-DF2": [1.25, 3.12, -20.5, -14.8, -10.8], "r²SCAN+rVV10": [1.18, 3.24, -21.8, -15.9, -11.8], "optB88-vdW": [1.36, 3.23, -21.7, -15.8, -11.7], "RPBE": [1.66, 3.49, -24.5, -18.1, -13.6], "bonds_at_the_saddle": "C–O 1.82 Å", "log10_prefactor": 12.6}]}, "the_precursor_alone": {"about": "One dose and purge of the precursor on the clean face at 400 °C, in rev-vdW-DF2's simulation.", "gases_given_off_less_taken_up_per_nm2": {"CO(g)": 350, "Ir(Me-amd)(CO)2(g)": -180, "H2(g)": 150, "CH3NC(CH3)NCH2(g)": 140, "HCN(g)": 39, "CH3CN(g)": 38, "C2H2(g)": 16}, "left_on_each_nm2": {"C*": 3.0, "CH*": 1.3, "C2*": 1.0, "CHC*": 0.31}, "one_of_its_routes": "Ir(Me-amd)(CO)2(g) → Ir(s) + CH3NC(CH3)NCH2(g) + 2 CO(g) + 1/2 H2(g)", "steps": [{"step": "Ir(Me-amd)(CO)2(g) → Ir(Me-amd)(CO)2*", "values": "as above"}, {"step": "Ir(Me-amd)(CO)2* → Ir(Me-amd)(CO)* + CO*", "values": "as above"}, {"step": "Ir(Me-amd)(CO)* → Ir(Me-amd)* + CO*", "rev-vdW-DF2": [0.04, 0.57, 8.9, 9.9, 10.7], "r²SCAN+rVV10": [0.1, 0.67, 7.8, 9.1, 10.0], "optB88-vdW": [0.02, 0.54, 9.3, 10.3, 11.0], "RPBE": [-0.7, 0.0, 13.0, 13.1, 13.1], "bonds_at_the_saddle": "Ir–C 2.47 Å", "log10_prefactor": 15.0}, {"step": "Ir(Me-amd)* → Ir* + Me-amd*", "rev-vdW-DF2": [0.26, 0.58, 4.8, 5.9, 6.6], "r²SCAN+rVV10": [0.22, 0.55, 5.0, 6.0, 6.8], "optB88-vdW": [0.27, 0.55, 5.0, 6.0, 6.8], "RPBE": [0.82, 1.25, -2.4, -0.1, 1.6], "bonds_at_the_saddle": "Ir–N 2.60 Å", "log10_prefactor": 10.9}, {"step": "Me-amd* → CH3NC(CH3)NCH2* + H*", "values": "as above"}, {"step": "CH3NC(CH3)NCH2* → CH3NC(CH3)NCH2(g)", "values": "as above"}, {"step": "CO* → CO(g)", "times": "2", "values": "as above"}, {"step": "2 H* → H2*", "times": "1/2", "values": "as above"}, {"step": "H2* → H2(g)", "times": "1/2", "values": "as above"}, {"step": "Ir* → Ir(s)", "values": "as above"}]}, "by_thermodynamics": {"about": "Each reactant's most favourable overall reaction by itself or with the film, whatever its rate, among the calculated solids and this network's gases, by rev-vdW-DF2's free energy at 300 °C.", "Ir(Me-amd)(CO)2": {"reaction": "Ir(Me-amd)(CO)2(g) → Ir(s) + 11/4 C(s) + CO2(g) + N2(g) + 9/4 CH4(g)", "electronic energy, and free energy at 200, 300 and 400 °C with each gas at 1 bar, in eV": {"rev-vdW-DF2": [-2.71, -4.66, -5.02, -5.37], "r²SCAN+rVV10": [-2.84, -4.79, -5.15, -5.5], "optB88-vdW": [-2.67, -4.62, -4.98, -5.33], "RPBE": [-2.54, -4.49, -4.85, -5.2]}, "agreement": "The functionals agree on the sign at 300 °C, where they differ by up to 0.30 eV, or 6% of its mean size."}, "HI": "none", "H2": "none"}, "decomposition_in_the_gas": {"method": "Single points in Gaussian bases in our DFT code, on PBE0-D3(BJ) structures, for the single steps that a search with the learned potential OrbMol-v2 found likeliest. Saddles have transition-state theory's rates, and bonds that break without one a ceiling, from rejoining at every collision. The rates are for 10 Pa of the vapour in 100 Pa of N2, and are forward ones alone, so less is lost where the products rejoin. Surfaces, chains and routes of several steps aren't counted, and can be far faster. Against 5 measured rates of silanes' and aluminium alkyls' eliminations at high pressure, the rates were off by a mean factor of 18.1 in ωB97M-V, 19.8 in PBE0-D3(BJ) and 86.0 in r²SCAN-D4. As free-energy barriers, in ωB97M-V, 8 differences between them of over 0.2 eV (0.68 on average) were 29% off, and 100% had the right sign. So ωB97M-V missed our pass mark (tenfold, with differences under 50% off and 85% right in sign). No transition metal's rate was checked, nor the slowing at low pressure. These rates aren't in the simulation.", "Ir(Me-amd)(CO)2": {"fastest_at_400_°C": "Ir(Me-amd)(CO)2 → Ir(Me-amd)(CO) + CO", "log10 of a ceiling on the calculated channels' forward rate per second at 200, 300 and 400 °C": {"ωB97M-V": [-10.6, -5.5, -1.9], "PBE0-D3(BJ)": [-13.8, -8.2, -4.2], "r²SCAN-D4": [-14.9, -9.1, -5.0], "ωB97M(2)": [-12.5, -7.1, -3.3], "CCSD(T)": [-11.4, -6.2, -2.5]}}, "HI": {"fastest_at_400_°C": "HI → H + I", "log10 of a ceiling on the calculated channels' forward rate per second at 200, 300 and 400 °C": {"ωB97M-V": [-24.1, -18.8, -15.0], "PBE0-D3(BJ)": [-24.3, -18.9, -15.1], "r²SCAN-D4": [-24.6, -19.2, -15.3], "ωB97M(2)": [-24.9, -19.4, -15.6], "CCSD(T)": [-25.1, -19.6, -15.7]}}, "H2": {"fastest_at_400_°C": "H2 → 2 H", "log10 of a ceiling on the calculated channels' forward rate per second at 200, 300 and 400 °C": {"ωB97M-V": [-39.8, -31.6, -25.8], "PBE0-D3(BJ)": [-38.0, -30.1, -24.5], "r²SCAN-D4": [-39.4, -31.3, -25.6], "ωB97M(2)": [-39.8, -31.6, -25.8], "CCSD(T)": [-40.2, -31.9, -26.1]}}}}, "simulated_growth": {"about": "Simulated every 25 °C. Growth is the metal's atoms a nm² in the last cycle, and counts from 0.15. It's unlimited, as in chemical vapour deposition, if it's over 30 or if a dose of the precursor by itself still deposits over a quarter as much after 200 to 1,900 s of it, on the shared steps, which lack any traps or routes that this cycle's add. That deposit may then still be changing, by tenfold or more. What one reactant deposits otherwise is named at about that share, and etching is a net loss of the metal. Such rates assume an endless supply of gas. Self-limited growth needn't be saturated, since the cycle may clear the residues that stop a reactant by itself. A window is where growth is self-limited, the metal's share of the deposit is within 9 at.% of the film's, the precursor doesn't go on depositing with its residues, and no foreign solid is named. One is named only if it's favoured at the end of every dose (in unlimited growth, of the precursor's), among the elements and the incomplete set of compounds, nearly all binary, that were calculated. The face also has to hold over one atom a nm² of each of its foreign elements, even if only in whole ligands, so a solid may be favoured within a window too. Of several, the one that gains most for each of its atoms is named, though another may be more stable. Wherever growth passed those tests as self-limited, up to five cycles were also run with the precursor's dose 100 times as long, and likewise with that of any co-reactant with Al or Zn. The precursor's part of a deposit is its metal, and that co-reactant's is all the rest. Unless that part was then under 4.5 atoms a nm², or under 7.5 times the usual growth, whole runs followed with the dose 10 and 100 times as long, and one that swings gives its mean. A rise from one length to the next is steep if each usual dose's length adds over 0.15 atoms a nm², and over a quarter of the usual growth. Growth doesn't count as self-limited where that part passes 45 atoms a nm² (80 for the precursor on a metal, with a co-reactant of Si or B, or with one of Al or Zn where the precursor alone deposits under 0.15) with or after a steep rise, even if it then levels off. Where the hundredfold dose gave under 45, but over 13.5 and over 22.5 times the usual growth, a dose 1,000 times as long was run too, which counts only if its own rise is steep. All those runs start from the clean face, which a longer dose can poison sooner, so a rise can be missed. The amounts are given up to 400 °C, and not for the further runs. All four functionals put every checked deposition from a halide, a carbonyl or RuO4 too far uphill, by about half of its enthalpy's mean size, so a lack of growth, or etching, may be false even where they agree.", "doubt": "The precursor's carbon has no sink in the model's main runs, so any that stays shuts the face, and limits the growth by assumption. A lack of deposition by the precursor alone, or a window's upper end, is therefore no sign that it's stable. In the other limit, if its carbon can also become graphite with no barrier, which may be too easy, the precursor alone first goes on depositing at 175 °C in rev-vdW-DF2. Only bare C atoms and chains become graphite, so any other fragments can jam the face, and delay that by over 100 K. Growth counts as self-limited at 200 to 300 °C in rev-vdW-DF2; 200 °C in optB88-vdW; 275 to 600 °C in RPBE, though it's unlimited at a lower temperature. Only thresholds tell the two apart, so it may still rise in step with the dose.", "rev-vdW-DF2": {"outcomes": {"50 to 100 °C": "no growth of Ir", "125 to 150 °C": "no growth of Ir, with solid C favoured", "175 °C": "unlimited growth, with solid C favoured", "200 to 300 °C": "self-limited growth, with solid C favoured", "325 to 650 °C": "unlimited growth, with solid C favoured"}, "°C": [100, 150, 200, 250, 300, 350, 400], "Ir in a cycle": [0.024, 0.14, 1.2, 4.5, 16, 36, 170], "Ir from the precursor alone, with no sink for its carbon": [0.025, 0.022, 0.056, 0.21, 2.4, 26, 170], "Ir from the precursor alone, if its residues can form solids, and its carbon graphite, with no barrier": [0.025, 0.026, 0.55, 5.0, 35, 300, 1600], "atoms a nm² in a cycle with longer doses of Ir(Me-amd)(CO)2": {"200 °C": {"times as long": [1, 10, 100], "Ir": [1.2, 4.1, 26]}, "225 °C": {"times as long": [1, 10, 100], "Ir": [3.2, 9.9, 46]}, "250 °C": {"times as long": [1, 10, 100], "Ir": [4.5, 17, 44]}, "275 °C": {"times as long": [1, 10, 100], "Ir": [8.4, 26, 78]}, "300 °C": {"times as long": [1, 10, 100], "Ir": [16, 37, 220]}}, "C left in broken ligands by its first dose": [7.5, 12, 14, 8.9, 11, 11, 7.0], "at_150_°C_where_the_cycles_give_no_growth": {"left_on_each_nm2": {"I*": 6.7, "CHNC(CH3)NC*": 3.4, "CNH2*": 0.077}, "most_limiting_step": "Ir(Me-amd)(CO)2* → Ir(CH3NC(CH3)NCH2)(CO)2* + H*, in the dose and purge of Ir(Me-amd)(CO)2. Its barrier on the bare face is 0.47 eV. Made ten times faster both ways, it raises the growth a few cycles later from 0.14 to 0.46, the most of 13 tried that pile up no residue. Over the last 20 of 200 more cycles the mean growth is 0.42 with that haste, and 0.14 without."}}, "r²SCAN+rVV10": {"outcomes": {"50 to 125 °C": "no growth of Ir", "150 to 175 °C": "self-limited growth", "200 °C": "self-limited growth, with solid C favoured", "225 to 325 °C": "self-limited growth", "350 to 650 °C": "unlimited growth, with solid C favoured"}, "°C": [100, 150, 200, 250, 300, 350, 400], "Ir in a cycle": [0.054, 0.2, 0.45, 3.6, 5.9, 12, 33], "Ir from the precursor alone, with no sink for its carbon": [0.0091, 0.0076, 0.072, 0.11, 0.45, 3.7, 28], "Ir from the precursor alone, if its residues can form solids, and its carbon graphite, with no barrier": [0.0091, 0.008, 0.12, 1.4, 6.5, 52, 450], "atoms a nm² in a cycle with longer doses of Ir(Me-amd)(CO)2": {"200 °C": {"times as long": [1, 10, 100], "Ir": [0.45, 1.1, 4.8]}, "225 °C": {"times as long": [1, 10, 100], "Ir": [1.5, 3.1, 16]}, "300 °C": {"times as long": [1, 10, 100], "Ir": [5.9, 14, 50]}, "325 °C": {"times as long": [1, 10, 100], "Ir": [9.1, 19, 110]}}, "C left in broken ligands by its first dose": [8.1, 9.5, 15, 13, 7.8, 12, 8.5], "at_125_°C_where_the_cycles_give_no_growth": {"left_on_each_nm2": {"I*": 6.8, "CHNC(CH3)NC*": 3.3, "H*": 1.7, "CO*": 0.67}}}, "optB88-vdW": {"outcomes": {"50 to 100 °C": "no growth of Ir", "125 °C": "no growth of Ir, with solid C favoured", "150 °C": "self-limited growth, with solid C favoured", "175 °C": "unlimited growth, with solid C favoured", "200 °C": "self-limited growth, with solid C favoured", "225 to 275 °C": "growth, with solid C favoured; the deposit rises steeply with a longer dose of Ir(Me-amd)(CO)2, to several layers", "300 to 650 °C": "unlimited growth, with solid C favoured"}, "°C": [100, 150, 200, 250, 300, 350, 400], "Ir in a cycle": [0.059, 0.29, 2.0, 9.6, 53, 140, 400], "Ir from the precursor alone, with no sink for its carbon": [0.03, 0.064, 0.26, 1.4, 19, 120, 400], "Ir from the precursor alone, if its residues can form solids, and its carbon graphite, with no barrier": [0.03, 0.079, 0.9, 8.7, 76, 370, 1100], "atoms a nm² in a cycle with longer doses of Ir(Me-amd)(CO)2": {"150 °C": {"times as long": [1, 10, 100], "Ir": [0.29, 1.0, 4.9]}, "200 °C": {"times as long": [1, 10, 100], "Ir": [2.0, 6.5, 46]}, "225 °C": {"times as long": [1, 10, 100], "Ir": [3.8, 20, 140]}, "250 °C": {"times as long": [1, 10, 100], "Ir": [9.6, 59, 260]}, "275 °C": {"times as long": [1, 10, 100], "Ir": [26, 120, 610]}}, "still_changing_in_the_last_cycle": "75 to 100 °C", "earlier_cycles_that_did_grow_where_the_last_doesn't,_if_ten_or_more": {"100 °C": 23, "125 °C": 23}, "C left in broken ligands by its first dose": [7.2, 12, 13, 9.6, 10, 10, 5.7], "at_125_°C_where_the_cycles_give_no_growth": {"left_on_each_nm2": {"I*": 6.8, "CHNC(CH3)NC*": 3.4}, "most_limiting_step": "Ir(Me-amd)(CO)2* → Ir(CH3NC(CH3)NCH2)(CO)2* + H*, in the dose and purge of Ir(Me-amd)(CO)2. Its barrier on the bare face is 0.52 eV. Made ten times faster both ways, it raises the growth a few cycles later from 0.11 to 0.3, the most of 10 tried that pile up no residue. Over the last 20 of 200 more cycles the mean growth is 0.28 with that haste, and 0.11 without."}}, "RPBE": {"outcomes": {"50 to 150 °C": "no growth of Ir", "175 to 250 °C": "unlimited growth, with solid C favoured", "275 to 425 °C": "self-limited growth, with solid C favoured", "450 to 600 °C": "self-limited growth", "625 to 650 °C": "growth; the deposit rises steeply with a longer dose of Ir(Me-amd)(CO)2, to several layers"}, "°C": [100, 150, 200, 250, 300, 350, 400], "Ir in a cycle": [0, 0.046, 0.34, 0.42, 0.51, 0.6, 0.68], "Ir from the precursor alone, with no sink for its carbon": [0, 0.019, 0.15, 0.12, 0.051, 0.049, 0.048], "Ir from the precursor alone, if its residues can form solids, and its carbon graphite, with no barrier": [0, 0.019, 0.22, 0.42, 1.0, 0.14, 0.14], "atoms a nm² in a cycle with longer doses of Ir(Me-amd)(CO)2": {"275 °C": {"times as long": [1, 10, 100], "Ir": [0.47, 2.1, 10]}, "300 °C": {"times as long": [1, 10, 100], "Ir": [0.51, 2.2, 10]}, "325 °C": {"times as long": [1, 10, 100], "Ir": [0.56, 2.4, 10]}, "350 °C": {"times as long": [1, 10, 100], "Ir": [0.6, 2.5, 11]}, "375 °C": {"times as long": [1, 10, 100], "Ir": [0.64, 2.8, 12]}, "400 °C": {"times as long": [1, 10, 100], "Ir": [0.68, 3.0, 13]}}, "C left in broken ligands by its first dose": [0.17, 0.79, 1.4, 1.4, 1.7, 1.2, 0.97], "at_150_°C_where_the_cycles_give_no_growth": {"left_on_each_nm2": {"I*": 3.9, "CO*": 3.2, "CH*": 0.27, "CNH2*": 0.21}, "most_limiting_step": "CO* → CO(g), in the dose and purge of HI. Its barrier on the bare face is 1.80 eV. Made ten times faster both ways, it raises the growth a few cycles later from 0.046 to 0.15, the most of 13 tried that pile up no residue. Over the last 20 of 200 more cycles the mean growth is 0.16 with that haste, and 0.044 without."}}, "rev-vdW-DF2, if every adsorbate crowds every other": {"50 to 100 °C": "no growth of Ir", "125 to 175 °C": "unlimited growth, with solid C favoured", "200 to 225 °C": "self-limited growth, with solid C favoured", "250 to 650 °C": "unlimited growth, with solid C favoured"}, "rev-vdW-DF2, if a metal atom can join or leave the film with one halogen, as at a kink": {"50 to 100 °C": "no growth of Ir", "125 to 150 °C": "no growth of Ir, with solid C favoured", "175 °C": "unlimited growth, with solid C favoured", "200 to 300 °C": "self-limited growth, with solid C favoured", "325 to 650 °C": "unlimited growth, with solid C favoured"}}, "one_simulated_cycle": {"about": "Cycle 20 of rev-vdW-DF2's simulation at 250 °C, on each nm². Only the largest amounts are given.", "doses": [{"dose": "Ir(Me-amd)(CO)2", "gases_given_off_less_taken_up": {"CO(g)": 9.0, "H2(g)": 7.4, "Ir(Me-amd)(CO)2(g)": -4.5, "CH3CN(g)": 2.1, "CH3NC(CH3)NCH2(g)": 1.6, "HCN(g)": 0.23, "C2H2(g)": 0.014}, "left_after_its_purge": {"I*": 4.4, "CH*": 1.8, "CHCNCH*": 1.3, "CHNC(CH3)NC*": 0.79, "CN*": 0.51, "C*": 0.4}}, {"dose": "HI", "gases_given_off_less_taken_up": {"HI(g)": -140000, "I2(g)": 72000, "H2(g)": 72000, "HCN(g)": 2.3, "CH3CN(g)": 0.75, "C2H4(g)": 0.5, "I(g)": 0.11}, "left_after_its_purge": {"I*": 6.8, "CH*": 3.5, "C*": 1.1, "CNH*": 0.28, "CN*": 0.17}}, {"dose": "H2", "gases_given_off_less_taken_up": {"H2(g)": -4.0, "HI(g)": 2.4, "CH4(g)": 1.9, "HCN(g)": 0.34, "CH3CN(g)": 0.032, "NH3(g)": 0.025}, "left_after_its_purge": {"I*": 4.4, "CH*": 1.5, "C*": 1.3, "CNH*": 0.078, "CN*": 0.053}}]}, "simulated_window_up_to_400_°C": {"rev-vdW-DF2": "none", "r²SCAN+rVV10": "150 to 175 and 225 to 325 °C", "optB88-vdW": "none", "RPBE": "none", "agreement": "The functionals disagree on whether there is one.", "rev-vdW-DF2, if every adsorbate crowds every other": "none", "rev-vdW-DF2, if a metal atom can join or leave the film with one halogen, as at a kink": "none", "what the precursor's own deposition leaves of each window if its carbon can also become graphite with no barrier": {"r²SCAN+rVV10": "150 to 175 and 225 °C"}, "self-limited growth, without the window's other conditions": {"rev-vdW-DF2": "200 to 300 °C", "r²SCAN+rVV10": "150 to 325 °C", "optB88-vdW": "150 and 200 °C", "RPBE": "275 to 400 °C"}}}